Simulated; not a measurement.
{"formula": "La2O2(SO4)", "space_group": "C2/c", "property": "surface energy and band edges", "of": {"face": "(3 1 0)", "termination": "O, with 4 O at 0.44 Å beneath it as cut"}, "method": {"name": "r²SCAN on a slab", "program": "dft", "known_error": "In our r²SCAN tests on ten faces, ionisation energies were 0.8 eV too low on average and up to 1.7 (MgO and ZnO), and seven faces' affinities 0.4 eV off on average and up to 1.2; the surface energy is untested."}, "notes": ["The band edges are the crystal's own, and leave out the face's states in the gap.", "The cut breaks 15.2 La–O (2.38 to 2.84 Å) bonds per nm², for the two new faces together.", "The slab is bare and stoichiometric. A learned potential (PET-OMat) chose its cut and starting positions, from which r²SCAN relaxed it, with its middle held. A reconstruction may have been missed.", "The remaining notes are on the crystal's structure and ground state.", "The gap in r²SCAN is typically 20 to 30% too narrow, by our tests."], "values": {"surface_energy_J_per_m2": 0.68, "ionisation_energy_eV": 6.71, "electron_affinity_eV": 1.42, "gap_at_face_eV": 4.85, "filled_surface_states_above_valence_top_eV": 0.33, "empty_surface_states_below_conduction_bottom_eV": 0.11, "tensile_surface_stress_averaged_over_directions_N_per_m": 2.0, "outer_atoms_move_out_from_slab_middle_A": {"O": -0.12}}, "structure": {"cell": {"a": 14.409, "b": 4.288, "c": 8.389, "beta": 107.05}, "sites": [["La", "8f", 0.1673, 0.0057, 0.0836], ["S", "4e", 0, 0.442, 0.25], ["O", "8f", 0.001, 0.2387, 0.3941], ["O", "8f", 0.0888, 0.3657, 0.7931], ["O", "8f", 0.2473, 0.4869, 0.6236]], "relaxed_in": "r²SCAN", "starting_structure": "a calculated one from the Materials Project", "slab": {"atoms": 108, "thickness_A": 18.8, "surface_cell": {"a": 8.39, "b": 9.66, "gamma": 77.4}}}, "ground_state": {"method": "r²SCAN", "program": "dft", "energy_above_hull_meV_per_atom": 0, "magnetic_order": "none"}, "notes_on_the_results": {"notes": ["A calculation of the band edges in HSE06 failed."]}, "run_times": {"this_property": ["The learned potential PET-OMat, first guess at the structure, which DFT may not use (18 atoms): 9 s on 4 vCPUs (AMD EPYC).", "The learned potential PET-OMat, screening and relaxations of candidate slabs, 3 runs (at most 128 atoms): from 74 s (1 face) to 8.5 min (12 faces) on 16 vCPUs, summing to 11 min.", "r²SCAN relaxation in a fixed cell, 6 runs (cell with vacuum): from 25 s (54 atoms, 12 k-points, 5 steps) to 86 s (108 atoms, 4 k-points, 6 steps) on 16 vCPUs (AMD EPYC), summing to 4.5 min.", "r²SCAN single point, 7 runs (cell with vacuum): from 14 s (36 atoms, 15 k-points) to 53 s (108 atoms, 9 k-points) on 16 vCPUs (AMD EPYC), summing to 3.1 min.", "r²SCAN single point, 5 runs: from 12 s (18 atoms, 45 k-points) to 27 s (36 atoms, 6 k-points, cell with vacuum) on 4 vCPUs (AMD EPYC), summing to 99 s.", "r²SCAN single point with band energies, 3 runs (cell with vacuum): from 47 s (54 atoms, 15 k-points, bands at 26 k-points) to 2.6 min (108 atoms, 9 k-points, bands at 17 k-points) on 16 vCPUs (AMD EPYC), summing to 4.4 min.", "r²SCAN single point with band energies, 2 runs (18 atoms, bands at 1 k-point): 9 s (36 k-points) and 13 s (30 k-points) on 4 vCPUs (AMD EPYC).", "HSE06 single point with band energies (18 atoms, 30 k-points, bands at 3 k-points): 30 s on 16 vCPUs (AMD EPYC).", "HSE06 single point, unfinished (72 atoms, 4 k-points, cell with vacuum): 5.0 h on 16 vCPUs (AMD EPYC).", "HSE06 single point, 2 runs (36 atoms, 6 k-points, cell with vacuum): 6.0 to 7.4 min each on 16 vCPUs (AMD EPYC).", "Together these used 90 vCPU-hours.", "These runs were for 3 cuts of its faces together."]}}